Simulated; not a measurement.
{"formula": "CrTe2", "space_group": "P-3m1", "property": "magnetocrystalline anisotropy and orbital moments", "method": {"name": "r²SCAN with spin–orbit coupling, in the projected form, by second variation, summed by tetrahedra", "program": "dft", "known_error": "On 20 ferromagnetic metals in our tests, given their measured structures and orders, it had the measured easy direction for 16 and the anisotropy constant within a factor of two for 10, but another order can reverse its sign. r²SCAN has no unique form for spins that can tilt. On 60 random magnets with small cells, in the DFT code but with smearing, older PAW data and coarser k-meshes, the spin–orbit part in its multicollinear form, which we trust less, differed from the projected form's by a median of 21%, and had the other sign for 6. In the projected form, second variation came within 10% of self-consistent runs for 56 of the 58 of those that had both."}, "notes": ["These values belong to the calculated collinear order, which may well not be the real one, and another order would have others.", "The anisotropy is for 0 K, and includes the dipolar energy. We haven't tested the orbital moments against measurements.", "The remaining notes are on the crystal's structure and ground state.", "r²SCAN+rVV10 can give a metal moments that are too large, or that the real one lacks, and can choose the wrong order.", "r²SCAN's large moments on Cr made several metals' volumes over 5% too large in our tests."], "caution": "The crystal's structure or ground state is in some doubt; see the notes after the results.", "structure": {"cell": {"a": 3.837, "c": 6.116}, "sites": [["Cr", "1a", 0, 0, 0], ["Te", "2d", "1/3", "2/3", 0.2517]], "relaxed_in": "r²SCAN+rVV10", "starting_structure": "a calculated one from the Materials Project"}, "values": {"anisotropy_constant_MJ_per_m3": -2.39, "anisotropy_energy_meV_per_magnetic_atom": -1.2, "easy_plane_at_right_angles_to": "c", "direction_is_clear_of_the_k_point_error": true, "field_that_turns_it_out_of_the_plane_T": 16, "spin_magnetisation_T": 0.38, "orbital_moments_μB": {"spins along c": {"Cr": 0.011, "Te": 0.011}, "spins along a": {"Cr": 0.013, "Te": 0.012}}}, "measured": ["Measured: saturation moment per atom 0.7 μB (magnetisation).", "Measured: saturation moment per atom 0.5667 μB."], "ground_state": {"method": "r²SCAN+rVV10", "program": "dft", "energy_above_hull_meV_per_atom": 18, "magnetic_order": "ferromagnetic", "kind_of_order_is_decided_in_this_method": false}, "notes_on_the_results": {"notes": ["Spin–orbit coupling is added to the collinear state by second variation. In r²SCAN the spin moments within atomic spheres are Cr 2.95, Te −0.19 μB.", "The spins lie in the plane at right angles to c. Along c they cost 1.16 meV per magnetic atom more, so K = −2.39 MJ/m³, to within about 0.14 from the k-points and how they are summed.", "In meV per magnetic atom, the energy along a less that along c is made of −1.15 from spin–orbit coupling in second variation with smearing, +0.02 from removing the smearing and −0.04 from the dipolar fields between the atoms (without a sample's shape). Half the change in each element's spin–orbit energy is Cr +0.04, Te −0.98. That splits what two elements cause together equally between them, and would add up to the first part if second order were exact.", "Orbital moments are means over a site's atoms, projected on orthogonalised (Löwdin) atomic orbitals, in second variation, and positive where parallel to the atom's spin.", "As a magnet it has no easy axis, and so no magnetic hardness.", "The dipolar part is summed over the spin density of the run without spin–orbit coupling. It leaves out each atom's field on itself, taking an atom to be all the points that lie nearest to it.", "In its projected form, r²SCAN sees the spin density only along the direction that is being tested, so a tilt of the spins away from that direction has no exchange field.", "The finest k-mesh has 15,552 points. The directions' energies are summed on it by tetrahedra, which have no smearing but converge more slowly with the k-mesh. The density, the spin and orbital moments and the elements' shares have a Gaussian smearing of 0.1 eV. The PAW data and the cutoff, of 528 eV, are the defaults of the DFT code.", "The remaining notes are on the crystal's structure and ground state.", "The magnetic order is undecided, since the lowest states are too close to rank with confidence."]}, "run_times": {"this_property": ["r²SCAN single point (3 atoms, 576 k-points, spin-polarised): 10 s on 4 vCPUs (Intel Xeon).", "NumPy and SciPy, dipolar sum over the spin density: 1 s on 4 vCPUs (Intel Xeon).", "r²SCAN single point with force-theorem magnetic anisotropy, continued from the converged state, 2 runs (3 atoms, 576 k-points, spin-polarised): 68 s (4,608-point k-mesh for the non-self-consistent bands) and 1.9 min (15,552-point k-mesh for the non-self-consistent bands) on 4 vCPUs (Intel Xeon).", "Together these used 13 vCPU-minutes."]}}